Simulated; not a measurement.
{"formula": "PrAlO3", "space_group": "R-3c", "property": "the electronic and static permittivities, Born charges and optical vibrations at Γ", "method": {"name": "the dielectric response, starting from the crystal as relaxed in BLYP", "program": "our DFT code", "run_in": "BLYP", "as_run": ["Our DFT code calculated the response to a field and the vibrations at Γ by perturbation theory in BLYP, for the relaxed crystal."], "by_quantity": ["birefringence: BLYP, of the electrons alone, at long wavelengths; in size", "refractive index: BLYP, of the electrons alone, at long wavelengths"], "in_general": "Perturbation theory gives the electronic permittivity and, except in most magnets, the Born charges. Where it can't take the ground state's functional, another stands in. Harmonic vibrations give the ions' part. Against measurements, r²SCAN's electronic permittivity was typically 5% off (HSE06's 2%), at worst 31% high or 66% low, and the top frequency 3%. Across 120 crystals, r²SCAN's static permittivity was typically 4% off below 20, and 21% above. Our DFT code gives the electrons' response and force constants. A repeat uses VASP. Our own scripts take slopes where runs give only forces or Berry phases, impose symmetry and sum rules, find the modes, and apply Gonze and Lee's formulas.", "caveats": ["Our PAW files hold the 4f electrons of Pr in the core, as those of a trivalent ion, so its 4f moments and levels are left out unless a method treats that shell by name."]}, "notes": ["Our DFT code calculated the response to a field and the vibrations at Γ by perturbation theory in BLYP, for the relaxed crystal."], "structure": {"cell": {"a": 5.454, "c": 13.211}, "sites": [["Pr", "6a", 0, 0, 0.25], ["Al", "6b", 0, 0, 0], ["O", "18e", 0.4513, 0, 0.25]], "relaxed_in": "BLYP", "starting_structure": "a calculated one from the Materials Project"}, "values": {"electronic_permittivity": 4.48, "static_permittivity": 29.5, "refractive_index": 2.117, "birefringence": 0.025, "lowest_optical_vibration_at_Γ_in_cm⁻¹": 48, "highest_vibration_at_Γ_without_the_longitudinal_shift_in_cm⁻¹": 708, "highest_vibration_at_Γ_with_the_longitudinal_shift_in_cm⁻¹": 708}, "notes_on_the_results": {"notes": ["Electronic permittivity ε∞, with the ions held: 4.52 in the plane of a and b and 4.41 along c, with a mean of 4.48. Well below the gap and above the vibrations, the mean gives a refractive index of 2.117, and the birefringence is 0.025, with the lower index for a field along c.", "Born charges in e, as means over directions: Pr +4.24, Al +3.01, O −2.42.", "Static permittivity, with the ions free and the cell held: 23.9 in the plane of a and b and 40.8 along c, with a mean of 29.5. Of the 25.1 that the ions add to the mean, 10.5 comes from the vibration at 129 cm⁻¹ (kinetic energy 57% O, 33% Pr and 10% Al), 8.90 from that at 182 cm⁻¹ (56% O, 31% Pr and 13% Al) and 3.83 from that at 391 cm⁻¹ (67% Al and 33% O). The polar vibrations' mean frequency, weighted by what each adds and taken over inverse squares, is 164 cm⁻¹.", "Optical vibrations at Γ, without the longitudinal shift, run from 48 to 708 cm⁻¹, and number 27. The lowest one's kinetic energy is 83% O and 17% Pr, and the highest one's 100% O. With the field that a long polar wave brings, the polar vibrations reach 674 cm⁻¹ at most, so the highest frequency is still the 708 of one that isn't polar."]}, "run_times": {"this_calculation": ["Our DFT code, BLYP DFPT Γ-point phonons, permittivity and Born charges with their ground state (10 atoms, 108 k-points, 144-point k-mesh for the field's response in a reduced basis): 2.8 min on 4 vCPUs (AMD EPYC)."]}}